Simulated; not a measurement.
{"formula": "Ba8NiAu2Zn", "space_group": "P2/m", "property": "relaxed structure and formation energy", "method": {"name": "r²SCAN", "program": "dft", "known_error": "On alloys and other crystals with few anions or none in our tests, it missed measured formation enthalpies by 0.05 eV per atom and volumes by 1.5% on average. Its competing phases and elements may have used any of our builds. Put on one zero, their energies agreed within 0.13 meV per atom in nine of ten, but about one magnetic run in fifty ended in another state."}, "notes": ["A learned potential took the relaxation's first steps, and DFT finished it. No distortion of lower symmetry was looked for, except any that an order of spins or orbitals brings, so the crystal may be unstable against one.", "The values with spin–orbit coupling rest on a further run, with no atom moved and the spins started along c. All the others leave it out.", "The hull is built from a list of measured and predicted phases of these elements, in the same method. Most of those were relaxed by a learned potential and then loosely by DFT, which in a few left the potential's cell as it was.", "In our tests the cohesive energies of 22 transition metals missed by 0.4 eV per atom on average, and a compound carries its elements' errors in proportion.", "The states at the Fermi level are averaged over about 0.1 eV.", "A label such as Ba1 counts that element's sites, in the structure's order.", "The formation energy is relative to bcc Ba, ferromagnetic fcc Ni, fcc Au and hcp Zn.", "Our list of phases has no other structure of this formula, so none was compared."], "caution": "Some of these results are doubtful; see the notes after them.", "structure": {"cell": {"a": 7.67, "b": 9.694, "c": 7.806, "beta": 91.12}, "sites": [["Ba", "2m", 0.277, 0, 0.6958], ["Ba", "2n", 0.2896, 0.5, 0.6822], ["Ba", "4o", 0.2085, 0.2303, 0.184], ["Ni", "1a", 0, 0, 0], ["Au", "2l", 0.5, 0.246, 0.5], ["Zn", "1b", 0, 0.5, 0]], "relaxed_in": "r²SCAN", "before_relaxation": {"source": "a calculated one from the Alexandria database", "space_group": "P2/m", "cell": {"a": 7.647, "b": 9.762, "c": 7.884, "beta": 90.7}, "sites": [["Ba", "2m", 0.265, 0, 0.686], ["Ba", "2n", 0.2778, 0.5, 0.673], ["Ba", "4o", 0.2207, 0.2306, 0.1738], ["Ni", "1a", 0, 0, 0], ["Au", "2l", 0.5, 0.2467, 0.5], ["Zn", "1b", 0, 0.5, 0]]}}, "values": {"formation_energy_eV_per_atom": -0.268, "energy_above_hull_meV_per_atom": 65, "cohesive_energy_eV_per_atom": 2.71, "band_gap_eV": 0.0, "states_at_fermi_level_per_eV_per_atom": 0.81, "unenhanced_sommerfeld_coefficient_mJ_per_K2_per_mol_of_atoms": 1.9, "density_g_per_cm3": 4.63, "volume_Å3_per_atom": 48.35, "magnetic_order": "ferromagnetic", "kind_of_order_is_decided_in_this_method": false, "net_moment_μB_per_formula_unit": 0.31, "formation_energy_with_spin_orbit_eV_per_atom": -0.266, "band_gap_with_spin_orbit_eV": 0.0, "states_at_fermi_level_with_spin_orbit_per_eV_per_atom": 0.83, "dimensions_of_bonding": 3, "is_polar": false, "nearest_neighbours_Å": {"Ba–Ni": 3.08, "Ba–Au": 3.28, "Ba–Zn": 3.36}, "neighbours": {"Ba1": "1 Ni at 3.22 Å and 2 Au at 3.32 Å", "Ba2": "2 Au at 3.28 Å and 1 Zn at 3.36 Å", "Ba3": "1 Ni at 3.08 Å, 1 Au at 3.30 Å and 1 Zn at 3.37 Å", "Ni": "6 Ba (4 at 3.08 and 2 at 3.22 Å) [octahedron]", "Au": "6 Ba (2 at 3.28, 2 at 3.30 and 2 at 3.32 Å) [octahedron, angles 83 to 94°]", "Zn": "6 Ba (2 at 3.36 and 4 at 3.37 Å) [octahedron, angles 78 to 102°]"}, "lowest_mixture_of_other_formulas": [{"formula": "Ba3Au", "space_group": "P6_322", "share_of_atoms": 0.667, "formation_energy_eV_per_atom": -0.436, "structure_is_from": "our own calculations"}, {"formula": "BaNi2Zn", "space_group": "R-3m", "share_of_atoms": 0.167, "formation_energy_eV_per_atom": -0.142, "structure_is_from": "OQMD"}, {"formula": "Ba2Zn", "space_group": "I4/mmm", "share_of_atoms": 0.125, "formation_energy_eV_per_atom": -0.149, "structure_is_from": "the Materials Project"}, {"formula": "Ba", "share_of_atoms": 0.042}], "energy_above_that_mixture_meV_per_atom": 65}, "notes_on_the_results": {"notes": ["The magnetic order is undecided, since no order with opposed spins was tried. DFT often gives a metal weak moments that the real one lacks, so this one's may not be real."]}, "run_times": {"relaxation_and_ground_state": ["The learned potential PET-OMat, first guess at the structure, which DFT may not use (12 atoms): 7 s on 4 vCPUs (Intel Xeon).", "r²SCAN single point, 2 runs (12 atoms): 50 s (60 k-points, light settings) and 2.2 min (3×3×3 k-mesh, spin-polarised) on 4 vCPUs (Intel Xeon).", "r²SCAN single point, 2 runs (12 atoms, 60 k-points, spin-polarised, light settings): 39 to 75 s each on 16 vCPUs (Intel Xeon).", "r²SCAN relaxation, 3 runs (12 atoms): from 32 s (150 k-points, 2 steps) to 4.0 min (72 k-points, spin-polarised, 7 steps) on 16 vCPUs (Intel Xeon), summing to 6.8 min.", "r²SCAN single point with band energies (12 atoms, 150 k-points, bands at 138 k-points, spin-polarised): 7.3 min on 16 vCPUs (Intel Xeon).", "r²SCAN single point with density of states (12 atoms, 45 k-points, 360-point k-mesh for the density of states, spin-polarised): 91 s on 16 vCPUs (Intel Xeon).", "r²SCAN+SOC single point with density of states (12 atoms, 45 k-points, 360-point k-mesh for the density of states): 8.2 min on 16 vCPUs (Intel Xeon).", "Together these used 7.1 vCPU-hours."]}}